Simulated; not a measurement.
{"formula": "Cs2LiH3", "space_group": "Cmcm", "property": "electric field gradients and quadrupole couplings", "method": {"name": "r²SCAN", "program": "dft", "known_error": "In our tests on 74 crystals, 83 quadrupole couplings of various elements lay typically 10% from the measured ones, and within 25% four times in five, though small ones can be far off."}, "notes": ["The gradients are for atoms at rest. Vzz is the tensor's principal value of largest size. A coupling is the size of eQVzz/h, for the isotope's tabulated quadrupole moment Q (Stone, IAEA, INDC(NDS)-0833, 2021). A site's number counts its element's sites in the structure's order.", "Our tests had no ²H.", "The remaining notes are on the crystal's structure and ground state.", "The gap in r²SCAN is typically 20 to 30% too narrow, by our tests."], "values": {"sites": {"Cs": {"Vzz_1e21_V_per_m2": 6.66, "asymmetry": 0.19, "isotope": "133Cs", "quadrupole_coupling_size_MHz": 0.552, "highest_NQR_line_MHz": 0.118}, "Li": {"Vzz_1e21_V_per_m2": -0.116, "asymmetry": 0.64, "Vzz_axis": "along a", "isotope": "7Li", "quadrupole_coupling_size_MHz": 0.112, "highest_NQR_line_MHz": 0.06}, "H1": {"Vzz_1e21_V_per_m2": 0.26, "asymmetry": 0.13, "isotope": "2H", "quadrupole_coupling_size_MHz": 0.018, "highest_NQR_line_MHz": 0.014}, "H2": {"Vzz_1e21_V_per_m2": 0.156, "asymmetry": 0.16, "isotope": "2H", "quadrupole_coupling_size_MHz": 0.011, "highest_NQR_line_MHz": 0.009}}}, "structure": {"cell": {"a": 13.979, "b": 6.652, "c": 6.26}, "sites": [["Cs", "8g", 0.147, 0.243, 0.25], ["Li", "4c", 0, 0.8288, 0.25], ["H", "4a", 0, 0, 0], ["H", "8g", 0.126, 0.7075, 0.25]], "relaxed_in": "r²SCAN", "starting_structure": "a calculated one from the Alexandria database"}, "ground_state": {"method": "r²SCAN", "program": "dft", "energy_above_hull_meV_per_atom": 23, "magnetic_order": "none"}, "run_times": {"this_property": ["r²SCAN single point with electric field gradients (12 atoms, 128 k-points): 13 s on 4 vCPUs (Intel Xeon)."]}}